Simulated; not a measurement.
{"formula": "SnNbS2", "space_group": "P6_3/mmc", "property": "pair of antisites", "of": {"defect": "Nb and Sn on each other's sites", "charge": 0}, "method": {"name": "r²SCAN supercell, relaxed in a fixed cell", "program": "dft", "known_error": "It wasn't checked against measurement; in our tests larger cells changed it by up to 0.52 eV, and may change it by more where the two atoms aren't neighbours or leave their sites."}, "notes": ["Two nearby atoms of unlike elements, from among Nb and Sn, were exchanged in a supercell of 72 atoms that repeats every 10.0 Å, and all atoms were relaxed in the fixed cell.", "The values leave out spin–orbit coupling."], "structure": {"cell": {"a": 3.345, "c": 17.426}, "sites": [["Sn", "2a", 0, 0, 0], ["Nb", "2c", "1/3", "2/3", 0.25], ["S", "4e", 0, 0, 0.161]], "relaxed_in": "r²SCAN", "starting_structure": "a measured one from the Crystallography Open Database"}, "values": {"energy_to_exchange_two_nearby_atoms_eV": 5.37}, "ground_state": {"method": "r²SCAN", "program": "dft", "energy_above_hull_meV_per_atom": 0, "magnetic_order": "none"}, "notes_on_the_results": {"notes": ["The pair is Nb–Sn (4.77 Å), whose exchange takes 5.37 eV.", "The mean distance to the atoms that were nearest to each site goes from 2.48 to 2.59 Å with Sn on Nb's site (6 S) and from 2.81 to 2.63 Å with Nb on Sn's site (2 S).", "The exchanged atoms' moments: Nb +1.6 μB, against +0.0 on its own site. Each is counted in a sphere whose size follows the atom's shortest bond, so part of a change can come from that. It has a moment of 3.09 μB.", "The final run's finer k-points raised the swap's energy by 0.35 eV, which is included. A learned potential (PET-OMat) gave DFT its first guess, and found no other low minimum by pushing the atoms around this pair, leaving aside any in which it goes back."]}, "run_times": {"this_property": ["The learned potential PET-OMat, relaxations of a supercell with an antisite pair (72 atoms, 1 defect position): 36 s on 16 vCPUs (AMD EPYC).", "r²SCAN relaxation in a fixed cell, 3 runs (72 atoms, 18 k-points): from 1.7 min (5 steps) to 4.0 min (spin-polarised, 6 steps) on 16 vCPUs (AMD EPYC), summing to 8.0 min.", "r²SCAN single point (72 atoms, 18 k-points, spin-polarised): 1.9 min on 16 vCPUs (AMD EPYC).", "r²SCAN single point, 2 runs (8 atoms): 8 s (162 k-points) and 17 s (1,296 k-points) on 4 vCPUs (AMD EPYC).", "r²SCAN single point (72 atoms, 144 k-points, spin-polarised): 6.8 min on 32 vCPUs (AMD EPYC).", "Together these used 6.4 vCPU-hours.", "Its runs, timed or not, include those on the perfect crystal."]}}